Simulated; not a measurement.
{"formula": "Ge4SeS3", "space_group": "P-1", "property": "dielectric response", "method": {"name": "r²SCAN perturbation theory for the field, and r²SCAN+rVV10 finite displacements for the vibrations, at 0 K", "program": "dft", "known_error": "In our tests against measurements, in r²SCAN, electronic permittivities of main-group and closed-shell compounds were typically 4% too high (65 crystals), and static ones under 20 were 4% off (85, mostly measured at room temperature)."}, "notes": ["In our tests on crystals that have gaps under 1.5 eV and no Pb or Bi, the electronic permittivity was up to 40% off.", "The indices and the reflectance, at normal incidence, hold well below the gap and above the vibrations, and the polarisability is by Clausius and Mossotti's relation. A single permittivity is a mean over directions, and the single index and the reflectance follow from the mean electronic permittivity. The principal indices are listed lowest first, and the birefringence is their spread.", "Tensors have x along a and y in the plane of a and b, and a Born tensor is that of the atom at its site's listed position, with a row for each direction of the field. An element's sites are numbered in the structure's order.", "The listed frequencies are harmonic, at Γ and transverse, with each degenerate set given once. Stability away from Γ wasn't calculated.", "The remaining notes are on the crystal's structure and ground state.", "The gap in r²SCAN+rVV10 is typically 20 to 30% too narrow, by our tests."], "caution": "Some of these results are doubtful; see the notes after them.", "values": {"static_permittivity": 18.4, "electronic_permittivity": 11.2, "ionic_permittivity": 7.19, "refractive_index": 3.35, "principal_refractive_indices": [3.297, 3.327, 3.417], "birefringence": 0.119, "reflectance_below_the_gap": 0.292, "electronic_polarisability_Å3_per_formula_unit": 32.1, "static_permittivity_tensor": [[18.6, 2.0, 0.1], [2.0, 19.4, -0.2], [0.1, -0.2, 17.2]], "electronic_permittivity_tensor": [[11.2, 0.4, 0.1], [0.4, 11.4, 0], [0.1, 0, 11.0]], "born_charges_e": [{"site": "Ge1", "mean": 2.64, "tensor": [[2.52, 0.35, 0.69], [0.35, 2.68, -0.53], [-0.08, 0.01, 2.73]]}, {"site": "Ge2", "mean": 2.77, "tensor": [[2.98, 0.21, -0.59], [0.19, 2.57, 0.52], [0.1, -0.13, 2.75]]}, {"site": "Ge3", "mean": 2.62, "tensor": [[2.47, 0.12, -0.6], [0.14, 3.03, 0.43], [0.12, -0.08, 2.37]]}, {"site": "Ge4", "mean": 2.7, "tensor": [[2.69, 0.27, 0.63], [0.27, 2.78, -0.55], [-0.07, 0.12, 2.64]]}, {"site": "Se", "mean": -2.66, "tensor": [[-2.76, -0.08, -0.8], [-0.07, -2.75, 0.63], [-0.55, 0.45, -2.48]]}, {"site": "S1", "mean": -2.61, "tensor": [[-2.52, -0.23, -0.78], [-0.22, -2.67, 0.66], [-0.69, 0.6, -2.64]]}, {"site": "S2", "mean": -2.72, "tensor": [[-2.65, -0.3, 0.75], [-0.34, -2.87, -0.56], [0.59, -0.47, -2.65]]}, {"site": "S3", "mean": -2.74, "tensor": [[-2.72, -0.35, 0.69], [-0.32, -2.76, -0.6], [0.58, -0.49, -2.73]]}], "infrared_active_frequencies_cm-1": [74, 77, 82, 87, 94, 107, 109, 134, 142, 178, 187, 197, 222, 232, 235, 253, 258, 262, 270, 276, 290], "permittivity_that_each_adds": [0.01, 0.03, 0.07, 0.02, 0.01, 0.42, 0.26, 0.01, 0.0, 1.18, 0.43, 0.31, 1.55, 0.14, 0.14, 0.53, 0.71, 0.21, 0.28, 0.47, 0.41], "other_optical_frequencies_cm-1": [41, 46, 63, 74, 77, 82, 90, 96, 107, 125, 136, 142, 180, 192, 198, 226, 235, 241, 256, 264, 272, 278, 282, 324], "highest_polar_longitudinal_frequency_cm-1": 325}, "structure": {"cell": {"a": 5.772, "b": 5.772, "c": 11.264, "alpha": 101.97, "beta": 101.65, "gamma": 101.43}, "sites": [["Ge", "2i", 0.114, 0.2517, 0.117], ["Ge", "2i", 0.2436, 0.624, 0.6295], ["Ge", "2i", 0.2426, 0.8628, 0.3712], ["Ge", "2i", 0.3783, 0.2492, 0.8776], ["Se", "2i", 0.2989, 0.2984, 0.3498], ["S", "2i", 0.194, 0.2135, 0.6569], ["S", "2i", 0.2077, 0.6945, 0.1495], ["S", "2i", 0.2967, 0.8087, 0.8512]], "relaxed_in": "r²SCAN+rVV10", "starting_structure": "an ordered model of a disordered alloy, made by putting other elements into a structure from the Materials Project or the Crystallography Open Database and relaxing it with the learned potential PET-OMat"}, "ground_state": {"method": "r²SCAN+rVV10", "program": "dft", "energy_above_hull_meV_per_atom": 27, "magnetic_order": "none"}, "notes_on_the_results": {"notes": ["Light that passes straight through the layers has indices of 3.302 and 3.417, which differ by 0.115. The least direct gap is only 1.24 eV in r²SCAN, whose gaps are usually too narrow, so the electronic permittivity and the figures that follow from it may be too large. In our tests r²SCAN's ε∞ was 7% above measurement in GaAs, but 29% in Cu₂O, whose band edge has d states.", "For a field straight across the layers the static permittivity is 17.2. Of the 7.19 that the ions add to the mean permittivity, 1.55 comes from the vibration at 222 cm⁻¹ (kinetic energy 71% S and 29% Ge), 1.18 from that at 178 cm⁻¹ (54% Se and 44% Ge) and 0.71 from that at 258 cm⁻¹ (79% S and 20% Ge). The lowest vibration that adds 0.1 or more is at 107 cm⁻¹ (71% Ge and 24% S), and adds 0.42. The polar vibrations' mean frequency, weighted by what each adds and taken over inverse squares, is 191 cm⁻¹. That leaves out those under 87 cm⁻¹, which together add only 0.10.", "The lowest optical vibration's kinetic energy is 64% Ge, 18% S and 18% Se, and the highest one's 72% S and 26% Ge.", "The structure's symmetry forbids piezoelectricity."]}, "run_times": {"this_property": ["r²SCAN+rVV10 finite-difference Γ-point phonons with their ground state (16 atoms, 84 k-points): 7.7 min on 16 vCPUs (AMD EPYC).", "r²SCAN DFPT permittivity and Born charges with their ground state (16 atoms, 84 k-points, further k-points of its own for the field's response): 2.5 min on 16 vCPUs (AMD EPYC).", "Together these used 2.7 vCPU-hours."]}}